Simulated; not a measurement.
{"formula": "BaTiO3", "space_group": "R3m", "property": "a dopant's or impurity's charge states, levels and formation energy", "of": {"defect": "interstitial H"}, "series": ["Guests between the atoms in BaTiO3 (R3m)", "H between the atoms in different crystals"], "results": {"r²SCAN": {"method": {"name": "r²SCAN supercell at one k-point, searched from several starting structures in PBEsol, corrected for its size, and set against HSE06's band edges, with the energies of the states that are stable or nearly so from a larger supercell of 130 atoms", "program": "VASP 6.6.1 for the supercells and the alignment of the band edges, and our DFT code for the host's permittivities, gap in HSE06 and competing phases, with our own scripts for the search, the relaxations and the size correction", "known_error": "As it's run here, this method wasn't tested against measurement for this sort of defect. Formation energies were checked only for 8 interstitial 3d metals in Si, and were 0.43 eV (16%) from measured ones on average, and mostly too low.", "formation_energies": "They are VASP's, all lowered by 0.10 eV, which is our DFT code's difference from it on single points at a charge of +1, each with its own elements. That is because VASP's PAW files here are lighter."}, "values": {"host_band_gap_in_HSE06_eV": 3.96, "stable_charges": [1, 0], "further_charges_may_be_stable": true, "transition_levels": [{"charges": "+1/0", "above_valence_band_eV": null, "below_conduction_band_eV": null}], "formation_energy_with_fermi_level_at_valence_band_top_eV": {"+1": -1.52, "0": null, "-1": 6.58}, "formation_energy_with_fermi_level_in_mid_gap_eV": 0.46, "growth_for_these_energies": {"favours_the_defect": "most", "chemical_potentials_from_elements_at_0_K_eV": {"H": -0.71}, "in_equilibrium_with": ["H₂ gas at 1000 K and 1 bar"]}, "unpaired_electrons": {"+1": 0, "0": 1}}, "bader_charges": {"method": "Bader's partition of r²SCAN's density in our DFT code, on VASP's structures and spins, in units of e. They are usually much smaller than formal charges.", "by_the_cell's_charge": {"+1": {"guest": 0.53, "nearest_neighbours": [{"element": "O", "count": 1, "mean_charge": -1.29, "in_the_perfect_crystal": -1.29}]}}}, "second_code": {"method": "Our DFT code repeated the stable states in r²SCAN as single points on VASP's structures and spins, with its own PAW files and its own energies of the elements. It then searched each for a lower electronic state, with the spin free and the atoms held. The structures, the band edges, any change in a larger supercell and any hydrogen-like estimate are taken from the first calculation, so those aren't checked. For a localised carrier only the closed shell at its structure was repeated, since its energy is taken from that.", "formation_energy_from_the_elements_in_mid_gap": {"VASP_eV": -0.15, "dft_eV": -0.25, "difference_as_percent": -66.4}, "search_by_charge": {"+1": "It found no state more than 0.05 eV lower."}}}, "HSE06": {"method": {"name": "HSE06 supercell at one k-point, with the atoms relaxed from where r²SCAN left them after a search in PBEsol, and corrected for its size, with r²SCAN's changes of energy in a larger supercell of 130 atoms", "program": "Our DFT code, after the semilocal runs in VASP 6.6.1, with our own scripts for the search, the relaxations and the size correction", "known_error": "As it's run here, this method wasn't tested against measurement for this sort of defect."}, "values": {"host_band_gap_eV": 4.16, "stable_charges": [1, 0], "further_charges_may_be_stable": true, "transition_levels": [{"charges": "+1/0", "above_valence_band_eV": 3.51, "below_conduction_band_eV": 0.65}], "capture_of_a_carrier": {"charge_before": 0, "captures": "hole", "zero_phonon_line_eV": 3.51, "relaxation_energy_eV": 0.82, "mean_phonon_energy_meV": 80, "huang_rhys_factor": 10.3, "classical_barrier_to_nonradiative_capture_eV": 2.2, "emission_peak_if_radiative_eV": 2.69, "emission_width_at_300_K_eV": 0.63}}}, "DD-RSH-CAM": {"method": {"name": "DD-RSH-CAM supercell at one k-point, with the atoms relaxed from where r²SCAN left them after a search in PBEsol, and corrected for its size, with r²SCAN's changes of energy in a larger supercell of 130 atoms", "program": "Our DFT code, after the semilocal runs in VASP 6.6.1, with our own scripts for the search, the relaxations and the size correction", "known_error": "As it's run here, this method wasn't tested against measurement for this sort of defect."}, "values": {"host_band_gap_eV": 5.19, "stable_charges": [1, 0], "further_charges_may_be_stable": true, "transition_levels": [{"charges": "+1/0", "above_valence_band_eV": 3.83, "below_conduction_band_eV": 1.37}], "capture_of_a_carrier": {"charge_before": 0, "captures": "hole", "zero_phonon_line_eV": 3.83, "relaxation_energy_eV": 0.97, "mean_phonon_energy_meV": 80, "huang_rhys_factor": 12.1, "classical_barrier_to_nonradiative_capture_eV": 2.12, "emission_peak_if_radiative_eV": 2.86, "emission_width_at_300_K_eV": 0.69}}}}, "agreement": "The functionals r²SCAN, HSE06 and DD-RSH-CAM agree that this defect can turn positive (a donor level), and that it is stable at a charge of +1 and 0. A level counts here however deep it is, and needn't dope the crystal. Further charges may be stable in each. The one level that can be compared is (+1/0): HSE06 and DD-RSH-CAM put it 84% and 74% of the way up their gaps, and differ by 10% of the gap. Levels that aren't settled in r²SCAN are left out of this comparison, and may differ more. These results aren't independent: the hybrids start from r²SCAN's structures and spins, or from each other's, and try no other charge, and r²SCAN takes HSE06's band edges.", "formation_energy_from_the_elements_in_mid_gap": {"about": "The guest comes from its element at 0 K, and any atom that it replaces returns to its own, so no compound limits their chemical potentials. The Fermi level is in the middle of HSE06's gap, and each method has its own lowest charge there. The elements have r²SCAN's structures and magnetic orders in each method, but for weak moments and moves worth under 0.05 eV, and any change that r²SCAN found in a larger supercell is added in each. Unless it's noted otherwise, the r²SCAN and rev-vdW-DF2 values are VASP's, shifted by our DFT code's difference from it on single points in r²SCAN. The HSE06 value comes from the same code and supercells as its levels, with no dispersion forces. The rev-vdW-DF2 value comes from single points in VASP on r²SCAN's structures and spins, at each charge within 0.5 eV of the lowest in r²SCAN. HSE06's and rev-vdW-DF2's formation energies haven't been checked against measurements.", "r²SCAN": {"program": "VASP, shifted towards our DFT code", "charge": 1, "energy_eV": -0.25}, "HSE06": {"program": "our DFT code", "charge": 1, "energy_eV": -0.28, "by_charge_with_fermi_level_at_valence_band_top_eV": {"+1": -2.36, "0": 1.15}}, "rev-vdW-DF2": {"program": "VASP, shifted towards our DFT code", "charge": 1, "energy_eV": -0.12}, "agreement": {"on_the_sign": "they agree", "spread_eV": 0.16, "spread_as_percent_of_the_mean_size": 74}}, "explaining_quantities": {"about": "These are for the first supercell, and the charges that came out stable, except those whose energy is only an estimate. Each functional relaxes from the last one's structure, and stops once it's predicted to gain under 8 meV more (16 in r²SCAN, after its first step), so distances may be a few hundredths of an Å off its own minimum, or still the last one's. One k-point can split bonds that should be equal, by as much as 6% for a soft centre in a narrow gap, and so a splitting of that size doesn't show a real distortion. A guest's move off its site may be false too. Orbitals are Kohn–Sham ones at the supercell's one k-point, which misses the band edges, and count from that functional's own valence-band top with no correction for the cell's charge, so they aren't transition levels. The nearest atoms needn't all be bonded.", "host_band_edges_on_r²SCAN's_structure_with_the_mean_potentials_aligned": {"r²SCAN": {"valence_band_top_eV": 0.0, "conduction_band_bottom_eV": 2.83}, "HSE06": {"valence_band_top_eV": -0.73, "conduction_band_bottom_eV": 3.23}}, "host_static_permittivity_in_r²SCAN_principal_values": [23.8, 46.5, 46.5], "r²SCAN": {"moments_and_shares": "within VASP's atomic spheres", "by_charge": {"+1": {"nearest_atoms_Å": {"O": [0.97, 1.94], "Ti": [2.2], "Ba": [2.39]}, "largest_move_of_a_host_atom_Å": 0.22, "the_cell's_moment_μB": 0, "highest_filled_orbital": {"eV": -0.15, "percent_on_the_guest": 0}, "lowest_empty_orbital": {"eV": 2.75, "percent_on_the_guest": 0}}, "0": {"is_settled": false, "nearest_atoms_Å": {"O": [0.97, 1.91], "Ti": [2.17], "Ba": [2.41]}, "largest_move_of_a_host_atom_Å": 0.23, "percent_of_the_trapped_carrier_on_the_guest": 0}}}, "HSE06": {"moments_and_shares": "Hirshfeld's and Voronoi's, in our DFT code", "by_charge": {"+1": {"nearest_atoms_Å": {"O": [0.96, 1.99], "Ti": [2.26], "Ba": [2.4]}, "largest_move_of_a_host_atom_Å": 0.26, "the_cell's_moment_μB": 0, "highest_filled_orbital": {"eV": -0.17, "percent_on_the_guest": 0}, "lowest_empty_orbital": {"eV": 4.17, "percent_on_the_guest": 0}}, "0": {"nearest_atoms_Å": {"O": [0.96, 1.93], "Ti": [2.23], "Ba": [2.41]}, "largest_move_of_a_host_atom_Å": 0.25, "the_cell's_moment_μB": 1, "moment_on_the_guest_μB": 0.0, "highest_filled_orbital": {"eV": 2.42, "percent_on_the_guest": 0}, "lowest_empty_orbital": {"eV": 4.18, "percent_on_the_guest": 0}}}}, "DD-RSH-CAM": {"moments_and_shares": "Hirshfeld's and Voronoi's, in our DFT code", "by_charge": {"+1": {"nearest_atoms_Å": {"O": [0.95, 2.02], "Ti": [2.28], "Ba": [2.4]}, "largest_move_of_a_host_atom_Å": 0.26, "the_cell's_moment_μB": 0, "highest_filled_orbital": {"eV": -0.17, "percent_on_the_guest": 0}, "lowest_empty_orbital": {"eV": 5.21, "percent_on_the_guest": 0}}, "0": {"nearest_atoms_Å": {"O": [0.95, 1.96], "Ti": [2.24], "Ba": [2.41]}, "largest_move_of_a_host_atom_Å": 0.24, "the_cell's_moment_μB": 1, "moment_on_the_guest_μB": 0.0, "highest_filled_orbital": {"eV": 1.83, "percent_on_the_guest": 0}, "lowest_empty_orbital": {"eV": 5.2, "percent_on_the_guest": 0}}}}}, "structure": {"host": {"relaxed_in": "r²SCAN", "relaxed_by": "our DFT code", "cell": {"a": 5.68, "c": 6.994}, "sites": [["Ba", "3a", 0, 0, 0], ["Ti", "3a", 0, 0, 0.4865], ["O", "9b", 0.1634, 0.8366, 0.3496]], "starting_structure": "a measured one from the Crystallography Open Database"}, "defect_in_r²SCAN": {"supercell_vectors_Å": [[-5.68, 6.558, -4.663], [2.84, 8.198, 4.663], [5.68, 6.558, -4.663]], "the_16_nearest_atoms_from_the_guest_by_charge_Å": {"+1": [["O", -0.17, 0.88, -0.38], ["O", 1.16, -1.51, -0.32], ["Ti", 1.29, 0.05, -1.78], ["Ba", 1.3, 0.09, 2.0], ["Ba", -1.72, -1.63, -0.48], ["O", -1.58, 0.05, 1.94], ["Ti", -1.78, 1.78, 0.76], ["O", -0.15, -0.74, -2.71], ["O", 2.69, 0.9, -0.37], ["O", -0.2, -2.37, 1.97], ["O", -3.02, 0.91, -0.35], ["O", -0.17, 2.54, 1.98], ["O", 1.24, 1.68, -2.7], ["Ti", 1.17, -3.17, 0.67], ["Ba", 1.23, 3.35, -0.43], ["Ba", -1.63, 1.71, -2.75]], "0, not settled": [["O", -0.2, 0.87, -0.37], ["O", 1.14, -1.49, -0.33], ["Ti", 1.28, 0.04, -1.76], ["Ba", 1.29, 0.08, 2.03], ["Ba", -1.73, -1.65, -0.46], ["O", -1.6, 0.05, 1.94], ["Ti", -1.79, 1.78, 0.78], ["O", -0.16, -0.74, -2.7], ["O", 2.66, 0.9, -0.37], ["O", -0.22, -2.38, 1.98], ["O", -3.04, 0.9, -0.35], ["O", -0.19, 2.53, 1.98], ["O", 1.22, 1.68, -2.69], ["Ti", 1.17, -3.18, 0.68], ["Ba", 1.21, 3.34, -0.42], ["Ba", -1.64, 1.7, -2.74]]}}}, "notes": {"on all the methods": ["Charges from +1 to −1 were calculated, in a supercell of 60 atoms whose images lie 9.8 Å apart. There, at one mean-value k-point, away from Γ, VASP relaxed 19 defect structures with PBEsol, and then, with r²SCAN, the best at each charge that the defect held. A relaxation stops, often at its first step in the second functional, once it is predicted to gain under 4 meV more in the first or 8 meV in the second (16 after its first step), and that gain is counted. One that runs out of steps may have up to 50 meV left. The size correction (after Kumagai and Oba) uses a static permittivity of 24 to 47 by axis. Of the structures in PBEsol, 4 began from random places, at a charge of +1. Where PBEsol left other forms near the best there, the lowest few were relaxed in r²SCAN too. Last, two in PBEsol began from the best structure of a nearby charge. That stage found no clearly lower state that is counted. Since the first supercell's size can decide between close structures, one more of them, at a charge of +1, was relaxed in r²SCAN in a larger one too. No clearly lower state came of that.", "Only its likeliest places and some random ones were calculated, so a lower one may have been missed.", "Only the nearest neighbours are listed, so longer bonds may be left out.", "Every value leaves out spin–orbit coupling, which in r²SCAN hardly changes the host's gap.", "The host was relaxed with its symmetry kept. On a coarser k-mesh that both codes took, VASP's gap with the supercell's PAW files differs from our DFT code's in HSE06 by −0.079 eV (−2.0%), and in DD-RSH-CAM by −0.089 eV (−1.8%). The conduction-band bottom is set by our DFT code's gap, so depths below it from VASP's cells would change by as much against VASP's own.", "DD-RSH-CAM's share of exact exchange comes from the electronic permittivity in r²SCAN, and wasn't made self-consistent. Fitted to the screening in the random-phase approximation on r²SCAN's bands, its inverse range is 1.46 Å⁻¹.", "The search can still miss a lower structure. In 91 settled defects of a random sample, twelve further random starting structures at each charge that they held lowered the least energy at some Fermi level by over 0.1 eV in 11, in r²SCAN's first supercell. The median of those falls was 0.4 eV (17% of the gap), and the largest 1.9 eV. Counting unstable charges too, 27 of 424 states fell by over 0.1 eV. This record's values include no such further random structures.", "To scale any error here, 0.1 eV is 2.5% of this crystal's gap in HSE06. The tests and other runs of ours that the methods' notes cite mostly used earlier builds of the programs."], "on r²SCAN": ["Aligned by the mean electrostatic potential, HSE06's valence-band top lies 0.73 eV below r²SCAN's, and its conduction-band bottom 0.41 eV above r²SCAN's, whose gap is 2.83 eV with the supercell's settings. Unless it is said below, a deep level stays put while those edges move, so its depth changes by that edge's shift.", "With r²SCAN, VASP also relaxed the states that are stable or nearly so in a larger supercell, of 130 atoms whose images lie 12.7 Å apart, and corrected them likewise. That changed their energies by +0.01 eV at +1 and 0.00 eV at 0 with the electron trapped. The results include those changes, while the structures and the relaxation that follows a capture are the first cell's. Any other charge takes the change of the nearest one that was repeated without a trapped carrier. Counting from the valence-band top, the first cell alone gave (+1/0) at 3.55 eV. Not all of that is settled.", "It isn't known whether the defect can turn negative.", "At a charge of +1, it has 1 O at 0.97 Å. At a charge of 0 the defect has the localised electron. 48% of its orbital is on one Ti, with 32% in all on four more Ti nearby. The first Ti's 6 bonds to O, of 1.86 to 2.13 Å, change by between −0.04 and +0.15 Å.", "At a charge of −1 it or the atoms near it can rearrange, but the best such structure that was found misses being stable by 0.60 eV where it comes nearest: it has 1 Ti at 1.63 Å, 2 O at 1.82 Å and 2 Ba at 2.41 Å.", "The following capture's numbers are only for information, and aren't settled, since the energy of one of its two charges isn't. At a charge of 0 the defect can capture a hole from the valence-band top, which frees 3.55 eV. The atoms then move, by 1.2 amu^½ Å in mass-weighted distance, and give 0.48 eV to phonons, so the emission peaks at 3.07 eV. Of that relaxation, 0.27 eV is the correction for the cell's size, mostly for the ions' polarisation beyond it. The motion and its forces are only those within the cell. By the forces that set off that motion, the phonons' mean energy is 69 meV, and so the Huang–Rhys factor is 7.0. That makes the band 0.43 eV wide at half its height in the cold, and 0.46 eV at 300 K. The two states' parabolas cross 4.9 eV up, which is the classical barrier to capture without light. Any error in HSE06's gap passes into these energies.", "At a charge of 0 the electron is loosely trapped. In our tests such ones came out up to 1.1 eV deeper than in HSE06, so that charge's energy and levels aren't settled.", "These numbers aren't settled, and are only for information. With the Fermi level at the valence-band top, the formation energy came out at 2.03 eV at a charge of 0. A localised carrier's energy is from an orbital of the distorted cell without it, and moves with its band edge from r²SCAN to HSE06. Counted from the valence-band top, the runs put the level (+1/0) at 3.55 eV.", "H₂ is taken as no richer than at 1000 K and 1 bar, and all else is at 0 K. With the Fermi level less than 1.52 eV above the valence-band top its energy is below zero, so it would form until it had pushed the Fermi level back.", "In such a compound of Ti, HSE06's gap may be too wide as well as too narrow, and the levels' depths err with it. The edges' error also passes into the formation energies of charged states, and of those with a shallow or localised carrier.", "The chemical potentials rest on energies at 0 K in r²SCAN, by our DFT code, of the elements, the host and any competing phases, each relaxed within its symmetry and searched for lower magnetic states in small cells. Those phases were picked from lists of known and predicted crystals by earlier calculations and learned potentials' estimates, so one may have been missed. Unmeasured cells that seem to be only the host with a little of the guest weren't counted."], "on HSE06": ["Our DFT code then relaxed the perfect cell and three of the defect's structures in HSE06, on the same lattice. The perfect cell's atoms moved by up to 0.04 Å, which gained 0.23 eV, and the defect's structures were given the same moves beforehand. The valence-band top and the gap of 4.16 eV are HSE06's by our DFT code for the crystal's own cell, whose atoms were relaxed likewise, but on a k-mesh and with its symmetry kept. That widened the gap by 0.20 eV.", "At each structure's end our DFT code searched for a lower electronic state, with the net spin free. The atoms were held in that search, so it can miss a state that is lower only once they have moved. For the states that count it found none more than 0.03 eV lower.", "With r²SCAN, VASP also relaxed the states that are stable or nearly so in a larger supercell, of 130 atoms whose images lie 12.7 Å apart, and corrected them likewise. That changed their energies by +0.01 eV at +1 and 0.00 eV at 0. HSE06 wasn't run in that cell, and its energies at those charges are given the same changes. Any other charge takes the change of the nearest one that was repeated without a trapped carrier. Where its own electron is spread and not trapped, that state takes the change of the one without it.", "As the Fermi level rises through the gap, the defect's charge goes from +1 to 0. (+1/0) lies 3.51 eV above the valence-band top and 0.65 eV below the conduction-band bottom. No negative state was found to be stable in the gap (but no starting structure put a second electron into the first one's distortion).", "Counting from the valence-band top, the study from r²SCAN's energies, in HSE06's gap of 3.96 eV on r²SCAN's structure, has (+1/0) at 3.55 eV. That study's energy at a charge of 0 isn't plain r²SCAN's, whose self-interaction tends to spread a carrier. The trapped electron's energy is taken from its orbital, as calculated in the same structure without that carrier. Not all of that study's levels are settled.", "At a charge of +1, it has 1 O at 0.96 Å. At a charge of 0, with one unpaired electron and 76% of the atoms' spin on one Ti, it has 1 O at 0.96 Å.", "At a charge of −1 it can rearrange, but the best such structure that was found misses being stable by 0.77 eV where it comes nearest: it has 1 Ti at 1.62 Å, 2 O at 1.86 Å and 2 Ba at 2.39 to 2.44 Å.", "The defect's own relaxation in HSE06 gained 0.04 eV at +1, 0.20 eV at 0 and 0.10 eV at −1. With self-interaction taken out, the study in r²SCAN traps an electron 0.41 eV from the conduction-band bottom, at a charge of 0. Methods can differ by half an eV or more on such a carrier, even on one structure.", "From H₂ gas at 1000 K and 1 bar, whatever else that would form, H⁺ costs −1.65 eV with the Fermi level at the valence-band top.", "At a charge of 0 the defect can capture a hole from the valence-band top, which frees 3.51 eV. The atoms then move, by 1.6 amu^½ Å in mass-weighted distance, and give 0.82 eV to phonons, so the emission peaks at 2.69 eV. Of that relaxation, 0.10 eV is the correction for the cell's size, mostly for the ions' polarisation beyond it. The motion and its forces are only those within the cell. By the forces that set off that motion, the phonons' mean energy is 80 meV, and so the Huang–Rhys factor is 10. That makes the band 0.60 eV wide at half its height in the cold, and 0.63 eV at 300 K. The two states' parabolas cross 2.2 eV up, which is the classical barrier to capture without light. Any error in HSE06's gap passes into these energies. Stiff modes rule the phonons' mean energy, so the Huang–Rhys factor is a lower bound. This hybrid's light, as it's calculated here, wasn't checked against measurement.", "In such a compound of Ti, HSE06's gap may be too wide as well as too narrow, and the levels' depths err with it."], "on DD-RSH-CAM": ["Our DFT code then relaxed the perfect cell and three of the defect's structures in DD-RSH-CAM, on the same lattice. The perfect cell's atoms moved by up to 0.04 Å, which gained 0.33 eV, and the defect's structures were given the same moves beforehand. The valence-band top and the gap of 5.19 eV are DD-RSH-CAM's by our DFT code for the crystal's own cell, whose atoms were relaxed likewise, but on a k-mesh and with its symmetry kept. That widened the gap by 0.26 eV. DD-RSH-CAM's share of exact exchange falls from 100% at short range to 19% at long range, which is the inverse of the crystal's electronic permittivity, and is half way between at 0.3 Å. Where a band edge is made of d levels whose shell isn't full, DD-RSH-CAM's gap can be far too wide: by 1 to 3 eV in the monoxides from MnO to NiO (Liu et al., 2020, J. Phys.: Condens. Matter 32, 015502). In our tests it is 0.7 eV too wide in TiO₂, whose shell is empty, and in LiCoO₂, whose cobalt has no moment, it is 6.5 eV where HSE06 gives 4.2.", "At each structure's end our DFT code searched for a lower electronic state, with the net spin free. The atoms were held in that search, so it can miss a state that is lower only once they have moved. For the states that count it found none more than 0.03 eV lower.", "With r²SCAN, VASP also relaxed the states that are stable or nearly so in a larger supercell, of 130 atoms whose images lie 12.7 Å apart, and corrected them likewise. That changed their energies by +0.01 eV at +1 and 0.00 eV at 0. DD-RSH-CAM wasn't run in that cell, and its energies at those charges are given the same changes. Any other charge takes the change of the nearest one that was repeated without a trapped carrier. Where its own electron is spread and not trapped, that state takes the change of the one without it.", "As the Fermi level rises through the gap, the defect's charge goes from +1 to 0. (+1/0) lies 3.83 eV above the valence-band top and 1.37 eV below the conduction-band bottom. No negative state was found to be stable in the gap (but no starting structure put a second electron into the first one's distortion).", "Counting from the valence-band top, the study from r²SCAN's energies, in HSE06's gap of 4.0 eV, has (+1/0) at 3.55 eV. That puts (+1/0) 0.41 eV below HSE06's conduction-band bottom. That study's energy at a charge of 0 isn't plain r²SCAN's, whose self-interaction tends to spread a carrier. The trapped electron's energy is taken from its orbital, as calculated in the same structure without that carrier. Not all of that study's levels are settled.", "At a charge of +1, it has 1 O at 0.95 Å. At a charge of 0, with one unpaired electron and 82% of the atoms' spin on one Ti, it has 1 O at 0.95 Å.", "At a charge of −1 it can rearrange, but the best such structure that was found misses being stable by 0.69 eV where it comes nearest: it has 1 Ti at 1.61 Å, 2 O at 1.88 Å and 1 Ba at 2.40 Å.", "The defect's own relaxation in DD-RSH-CAM gained 0.07 eV at +1, 0.40 eV at 0 and 0.18 eV at −1. With self-interaction taken out, the study in r²SCAN traps an electron 0.41 eV from the conduction-band bottom, at a charge of 0. Methods can differ by half an eV or more on such a carrier, even on one structure.", "From H₂ gas at 1000 K and 1 bar, whatever else that would form, H⁺ costs −2.35 eV with the Fermi level at the valence-band top.", "At a charge of 0 the defect can capture a hole from the valence-band top, which frees 3.83 eV. The atoms then move, by 1.7 amu^½ Å in mass-weighted distance, and give 0.97 eV to phonons, so the emission peaks at 2.86 eV. Of that relaxation, 0.07 eV is the correction for the cell's size, mostly for the ions' polarisation beyond it. The motion and its forces are only those within the cell. By the forces that set off that motion, the phonons' mean energy is 80 meV, and so the Huang–Rhys factor is 12. That makes the band 0.66 eV wide at half its height in the cold, and 0.69 eV at 300 K. The two states' parabolas cross 2.1 eV up, which is the classical barrier to capture without light. Any error in DD-RSH-CAM's gap passes into these energies. Stiff modes rule the phonons' mean energy, so the Huang–Rhys factor is a lower bound. This hybrid's light, as it's calculated here, wasn't checked against measurement."]}, "run_times": ["HSE06 single point, with a search for lower states, in our DFT code, 2 runs (60 to 61 atoms): 105 to 258 s each on 8 vCPUs (AMD EPYC).", "HSE06 relaxation, with a search for lower states, in our DFT code, 4 runs (60 to 61 atoms): 246 to 2,388 s each on 8 vCPUs (AMD EPYC, Intel Xeon).", "HSE06 band edges of the host in our DFT code (5 atoms): 7 s on 16 vCPUs (AMD EPYC).", "HSE06 relaxation of the host's own cell in our DFT code (5 atoms): 13 s on 8 vCPUs (AMD EPYC).", "HSE06 band edges of the host in our DFT code (5 atoms): 16 s on 8 vCPUs (Intel Xeon).", "DD-RSH-CAM single point, with a search for lower states, in our DFT code, 2 runs (60 to 61 atoms): 177 to 510 s each on 8 vCPUs (AMD EPYC).", "DD-RSH-CAM relaxation, with a search for lower states, in our DFT code, 4 runs (60 to 61 atoms): 950 to 2,535 s each on 8 vCPUs (AMD EPYC, Intel Xeon).", "DD-RSH-CAM band edges of the host in our DFT code (5 atoms): 13 s on 16 vCPUs (AMD EPYC).", "DD-RSH-CAM relaxation of the host's own cell in our DFT code (5 atoms): 23 s on 8 vCPUs (AMD EPYC).", "DD-RSH-CAM band edges of the host in our DFT code (5 atoms): 83 s on 8 vCPUs (Intel Xeon).", "HSE06 single point of a reference in our DFT code (2 atoms): 5 s on 8 vCPUs (AMD EPYC).", "DD-RSH-CAM single point of a reference in our DFT code (2 atoms): 6 s on 8 vCPUs (AMD EPYC).", "r²SCAN single point, with a search for lower states, in our DFT code, 3 runs (60 to 61 atoms): 41 to 118 s each on 8 vCPUs (AMD EPYC, Intel Xeon).", "r²SCAN single point of a reference in our DFT code (2 atoms): 4 s on 8 vCPUs (AMD EPYC)."]}